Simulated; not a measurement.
{"what": "The passage of one Mn atom through monolayer 1H-MoSe₂ with two Se vacancies, one in each face and as close as they can be.", "series": ["Metals through monolayer 1H-MoSe₂ with two Se vacancies, one in each face and as close as they can be (the metal changes)", "Mn through openings in monolayer 1H-MoSe₂ (the opening changes)", "Mn through sheets with two chalcogen vacancies, one in each face and as close as they can be (the sheet changes)"], "method": "Plane-wave PAW DFT in our DFT code, with a smooth cutoff about 480 eV, Gaussian smearing of 0.01 eV, a dipole correction and a search for lower electronic states at each minimum and top. Structures, and every value that names no other method, are from r²SCAN+rVV10 on Γ alone, at its own lattice constant. The values of HSE06+rVV10, rev-vdW-DF2, RPBE are single points at those structures, and not their own minima or saddles. HSE06's rVV10 has our DFT code's own fitted damping. RPBE has no dispersion. Each value under energies includes the change that r²SCAN+rVV10 gave on a Γ-centred 3×3 k-mesh. The periodic cell is neutral, with one guest, and the sheet free-standing, with no substrate, metal film or field. Energies are static, with no zero-point or thermal terms, and with collinear spin and no spin–orbit coupling.", "search": "The learned potential PET-MAD-S 1.6 proposed the structures: it dropped the atom on up to ten spots of each face (or of one, where they're alike) and put it at 16 random places in the sheet, all within 2.5 Å of the defect's middle, and relaxed 13 ways through, of which 2 had their minima relaxed in DFT. The minima and tops given here were then relaxed in r²SCAN+rVV10, with every atom free and the cell fixed, the tops by a climbing elastic band. The atom was also dropped into the widest channel in r²SCAN+rVV10 itself. The path is the lowest over all those hops, which may be joined through copies by symmetry. Hops that looked far lower than the highest weren't climbed. No path was tried on which the atom stays behind in place of one of the sheet's, so a lower route may exist.", "lab_check": "The barriers are unchecked, as we found no measured one for a metal's passage through a known opening. Against related measurements, mostly on supported sheets or bulk crystals, r²SCAN+rVV10 missed two of our marks. Taking a top under the free atom's energy plus 0.3 eV as passable, it gave 4 of 5 reported outcomes (3 of them inferred with DFT's help), but not the only one that was blocked, Au at bilayer silica. For K on graphene it gave a binding 46% (0.46 eV) stronger, and a height just over 7% lower, than those on graphite, against marks of 25% and 7%. It met our marks on 6 bond lengths in graphene's holes (1.2% off on average; 4 are EXAFS fits of N-doped carbon powders) and on adatoms' sites and magnetism (5 of 6 right, but not Co's site).", "known_errors": "The search can miss a lower path or minimum. A second one, with other random starts and twice the effort, moved 5 of 58 random cases' barriers by over 0.1 eV: one down by 0.4 eV (53%), and four up by 8 to 14%. Another learned potential led DFT to a barrier over 0.1 eV lower in 2 of 27 (by 4 to 5%), and to such a deeper minimum in 1 of 28 (by 7% of its binding). Cells about twice as large moved 10 barriers by 0.05 eV on average (1.5% of their mean, but 45% of the smallest), and their binding energies by up to 7%, though the cases that depend most on the k-mesh weren't among them. In 4 cases VASP, on the same structures, differed by up to 0.02 eV in the barrier (at most 8%) and up to 0.13 eV in the binding energy (29% of that one).", "definitions": "A minimum counts if the guest has pulled none of the sheet's atoms from its place and lies within 3.3 Å of the defect's axis, or else only where no other was found. A landing is the lowest such one that an atom dropped from that side relaxed into, which can lie within the sheet, or at which the proposed paths stopped at over 2.2 Å from the middle on that side, if the way from there has the same top. A barrier is the path's top over that landing, so it leaves out the energy to get away again afterwards. The binding energy is the free atom's and the empty sheet's, less that of the deepest minimum that counts, which needn't lie on the path. A height is over the sheet's middle plane, as that lies about the atom. The solid metal is Mn started in its antiferromagnetic γ form, which in r²SCAN+rVV10 slides to bcc.", "doubts": ["Some of these results are doubtful; see the notes after them."], "empty_sheet": {"cell": "Mo27Se52", "unstrained_lattice_constant_A": 3.304, "faces_are_alike": true, "widest_straight_channel_radius_to_the_nuclei_A": 1.78, "cell_moment_muB": {"r²SCAN+rVV10": 0.0, "HSE06+rVV10": 0.0, "rev-vdW-DF2": 0.0, "RPBE": 0.0}, "highest_filled_and_lowest_empty_level_from_the_upper_vacuum_eV": {"r²SCAN+rVV10": [-5.6, -4.43], "HSE06+rVV10": [-5.84, -4.25]}, "about": "This is the lowest form that was found from starts near the plain cut. One whose atoms have hopped to other sites could be lower.", "largest_move_as_the_opening_relaxed_A": 0.28}, "free_atom_moment_muB": {"r²SCAN+rVV10": 5.0, "HSE06+rVV10": 5.0, "rev-vdW-DF2": 5.0, "RPBE": 5.0}, "outcome": "In r²SCAN+rVV10 the cell's moment is 3 μB at the upper landing and 1 at the top, so the barrier assumes that the spin changes freely on the way.", "energies": {"barrier_from_above_eV": {"r²SCAN+rVV10": 2.24, "HSE06+rVV10": 2.38, "rev-vdW-DF2": 1.8, "RPBE": 2.06}, "binding_energy_eV": {"r²SCAN+rVV10": 2.99, "HSE06+rVV10": 2.81, "rev-vdW-DF2": 2.96, "RPBE": 2.39}, "top_over_the_free_atom_eV": {"r²SCAN+rVV10": -0.76, "HSE06+rVV10": -0.43, "rev-vdW-DF2": -1.16, "RPBE": -0.33}, "deepest_minimum_over_the_solid_metal_eV": {"r²SCAN+rVV10": 0.46}, "top_over_the_solid_metal_eV": {"r²SCAN+rVV10": 2.7}, "deepest_minimum_over_an_adatom_on_the_perfect_sheet_eV": {"r²SCAN+rVV10": -2.11, "HSE06+rVV10": -2.14, "rev-vdW-DF2": -2.34, "RPBE": -2.22}, "top_over_an_adatom_on_the_perfect_sheet_eV": {"r²SCAN+rVV10": 0.13, "HSE06+rVV10": 0.24, "rev-vdW-DF2": -0.54, "RPBE": -0.16}}, "agreement": {"barrier_from_above": "The 4 functionals span 0.58 eV (26% of r²SCAN+rVV10's value), and agree on the sign.", "binding_energy": "The 4 functionals span 0.60 eV (20% of r²SCAN+rVV10's value), and agree on the sign.", "top_over_the_free_atom": "The 4 functionals span 0.83 eV (109% of r²SCAN+rVV10's value), and agree on the sign."}, "rates": {"about": "log₁₀ of the passages a second of an atom at the upper landing, by Arrhenius's law with an assumed, and not calculated, attempt frequency of 10¹³ per second. It leaves out getting away on the far side, and the atom's leaving by easier ways.", "at_100_C": {"r²SCAN+rVV10": -17.3, "HSE06+rVV10": -19.1, "rev-vdW-DF2": -11.3, "RPBE": -14.8, "spread_in_decades": 7.8}, "at_400_C": {"r²SCAN+rVV10": -3.8, "HSE06+rVV10": -4.8, "rev-vdW-DF2": -0.5, "RPBE": -2.4, "spread_in_decades": 4.3}}, "landing_from_above": {"height_A": 1.92, "nearest_neighbours_A": {"Mo": [2.6, 2.6, 2.6]}, "guest_hirshfeld_moment_muB": 3.97, "guest_bader_charge_e": 0.6, "largest_move_of_a_sheet_atom_A": 0.12, "cell_moment_muB": {"r²SCAN+rVV10": 3.0, "HSE06+rVV10": 3.0, "rev-vdW-DF2": 3.0, "RPBE": 3.0}, "highest_filled_and_lowest_empty_level_from_the_upper_vacuum_eV": {"r²SCAN+rVV10": [-5.2, -4.14], "HSE06+rVV10": [-5.48, -3.92]}}, "top_of_the_path": {"height_A": 0.38, "nearest_neighbours_A": {"Mo": [2.28, 2.28, 2.56, 3.03], "Se": [2.49, 2.49]}, "guest_hirshfeld_moment_muB": 2.89, "guest_bader_charge_e": 0.41, "sheet_bonds_opened": ["Mo–Mo from 2.82 to 4.28 Å"], "largest_move_of_a_sheet_atom_A": 0.73, "cell_moment_muB": {"r²SCAN+rVV10": 1.0, "HSE06+rVV10": 1.0, "rev-vdW-DF2": 1.0, "RPBE": 1.0}, "highest_filled_and_lowest_empty_level_from_the_upper_vacuum_eV": {"r²SCAN+rVV10": [-5.11, -4.89], "HSE06+rVV10": [-5.55, -4.84]}, "energy_of_bending_the_sheet_alone_eV": 3.24}, "path": {"about": "From above to below, in r²SCAN+rVV10, without the finer mesh. Energies count from the landing from above, and the images' include the smearing's entropy.", "steps": [{"minimum_eV": 0.0, "height_A": 1.92, "nearest_neighbours_A": {"Mo": [2.6, 2.6, 2.6]}}, {"hop": "climbed", "top_eV": 2.23, "images_height_A": [1.92, 1.7, 1.07, 0.38, -0.0], "images_eV": [0.0, 0.42, 1.59, 2.23, 2.09], "images_cell_moment_muB": [3.0, 3.0, 1.0, 1.0, 1.0]}, {"minimum_eV": 2.09, "height_A": -0.0, "nearest_neighbours_A": {"Mo": [2.27, 2.27, 2.51, 3.01], "Se": [2.62, 2.62, 2.62, 2.62]}}, {"hop": "climbed", "top_eV": 2.23, "images_height_A": [-0.0, -0.38, -0.91, -1.37, -1.78, -1.92], "images_eV": [2.09, 2.23, 1.89, 1.1, 0.25, 0.0], "images_cell_moment_muB": [1.0, 1.0, 1.0, 1.0, 3.0, 3.0]}, {"minimum_eV": 0.0, "height_A": -1.92, "nearest_neighbours_A": {"Mo": [2.6, 2.6, 2.6]}}], "crosses_this_far_from_the_axis_A": 1.5, "higher_paths_tops_eV": [2.71]}, "structures": {"about": "Cartesian positions in Å, from r²SCAN+rVV10, of the guest and of 24 of the sheet's atoms about its way.", "cell": [[14.866, 8.583, 0.0], [-14.866, 8.583, 0.0], [0.0, 0.0, 17.0]], "empty": ["Mo 3.24 -1.87 0.00", "Mo 1.41 0.81 0.00", "Se 3.15 0.02 1.65", "Se 3.15 0.02 -1.65", "Mo 4.89 0.96 0.00", "Mo -1.41 0.81 0.00", "Mo -3.28 3.76 0.00", "Se -1.59 2.72 1.65", "Se -1.59 2.72 -1.65", "Mo 0.00 3.74 0.00", "Se 1.59 2.72 1.65", "Se 1.59 2.72 -1.65", "Se 0.00 5.68 1.65", "Se 0.00 5.68 -1.65", "Mo 3.28 3.76 0.00", "Mo -3.24 -1.87 0.00", "Se -1.56 -2.74 1.65", "Se -1.56 -2.74 -1.65", "Mo 0.00 -1.63 0.00", "Se 1.56 -2.74 1.65", "Se 1.56 -2.74 -1.65", "Mo -4.89 0.96 0.00", "Se -3.15 0.02 1.65", "Se -3.15 0.02 -1.65"], "landing_from_above": ["Mn 0.00 0.00 1.91", "Mo 3.26 -1.88 0.00", "Mo 1.51 0.87 -0.02", "Se 3.19 0.01 1.66", "Se 3.21 -0.01 -1.67", "Mo 4.91 0.95 0.00", "Mo -1.51 0.87 -0.02", "Mo -3.28 3.77 0.00", "Se -1.60 2.76 1.66", "Se -1.60 2.78 -1.67", "Mo 0.00 3.77 0.00", "Se 1.60 2.76 1.66", "Se 1.60 2.78 -1.67", "Se 0.00 5.70 1.65", "Se 0.00 5.70 -1.65", "Mo 3.28 3.77 0.00", "Mo -3.26 -1.88 0.00", "Se -1.59 -2.77 1.66", "Se -1.61 -2.78 -1.67", "Mo 0.00 -1.75 -0.02", "Se 1.59 -2.77 1.66", "Se 1.61 -2.78 -1.67", "Mo -4.91 0.95 0.00", "Se -3.19 0.01 1.66", "Se -3.21 -0.01 -1.67"], "top_of_the_path": ["Mn 0.00 1.41 0.41", "Mo 3.36 -1.88 -0.01", "Mo 2.14 0.75 0.00", "Se 3.52 -0.08 1.79", "Se 3.49 -0.09 -1.83", "Mo 5.07 0.91 -0.02", "Mo -2.14 0.76 0.00", "Mo -3.32 3.76 0.01", "Se -1.67 2.74 1.71", "Se -1.60 2.73 -1.55", "Mo 0.00 3.96 0.07", "Se 1.67 2.74 1.71", "Se 1.60 2.73 -1.55", "Se 0.00 5.79 1.75", "Se 0.00 5.74 -1.68", "Mo 3.32 3.76 0.01", "Mo -3.35 -1.88 -0.01", "Se -1.59 -2.67 1.63", "Se -1.58 -2.68 -1.63", "Mo 0.00 -1.59 0.01", "Se 1.59 -2.67 1.63", "Se 1.58 -2.68 -1.63", "Mo -5.07 0.91 -0.02", "Se -3.53 -0.08 1.79", "Se -3.49 -0.09 -1.83"]}, "notes_on_the_results": {"doubts": ["The top is a crossing of two electronic states, and not a smooth saddle. Other functionals would put that crossing elsewhere, so their single points there are probably too low."]}, "run_times": ["relaxation with r²SCAN+rVV10 in our DFT code (3 atoms): 7 s on 8 vCPUs (AMD EPYC).", "starting structures, relaxed by the learned potential PET-MAD-S 1.6 (79 atoms): 41 s on 4 vCPUs (AMD EPYC).", "r²SCAN+rVV10 relaxations in our DFT code, with searches for lower electronic states, 21 runs (79 to 80 atoms): 153 to 1,285 s each on 16 vCPUs (AMD EPYC).", "a search for resting places and paths, by the learned potential PET-MAD-S 1.6 (80 atoms): 1,507 s on 8 vCPUs (AMD EPYC).", "r²SCAN+rVV10 climbing elastic band in our DFT code, with a search for lower electronic states at its top, 3 runs (80 atoms): 1,787 to 2,850 s each on 16 vCPUs (AMD EPYC).", "single points in our DFT code, with searches for lower electronic states, by r²SCAN+rVV10, rev-vdW-DF2, RPBE, 4 runs (1 to 80 atoms): 38 to 1,570 s each on 16 vCPUs (AMD EPYC).", "HSE06+rVV10 single point in our DFT code, started from r²SCAN+rVV10's, with searches for lower electronic states, 4 runs (1 to 80 atoms): 14 to 63 s each on one H200.", "single points in our DFT code, with searches for lower electronic states, by r²SCAN+rVV10 (79 atoms): 474 s on 16 vCPUs (AMD EPYC).", "r²SCAN+rVV10 relaxation of the solid metal in our DFT code (2 atoms): 13 s on 8 vCPUs (AMD EPYC)."]}